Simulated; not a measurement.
{"formula": "LiCa2ScSe4", "space_group": "P2/m", "property": "refractive index and optical absorption", "method": {"name": "r²SCAN by independent particles, moved to HSE06's gap, without excitons, local fields, phonons or spin–orbit coupling", "program": "dft", "known_error": "In our tests on 54 crystals with direct gaps over 1.2 eV, it missed the refractive index measured below the gap by 3% on average, while Abbe numbers were about a quarter too high, and absorption near the edge was often only half the measured."}, "notes": ["The onsets share the error of HSE06's gap. In our tests on 150 semiconductors to which it gave 1 to 4 eV, HSE06 missed the measured gap by 0.3 eV on average, and was up to about 1 eV too narrow in ionic ones.", "The remaining notes are on the crystal's structure and ground state.", "The gap in r²SCAN is typically 20 to 30% too narrow, by our tests."], "caution": "Some of these results are doubtful; see the notes after them.", "values": {"refractive_index_at_long_wavelengths": 2.46, "electronic_permittivity": 6.04, "refractive_index_at_589_nm": 2.67, "refractive_index_at_589_nm_by_polarisation": {"at 46° from c": 2.58, "along b": 2.66, "at 28° from a": 2.76}, "birefringence_at_long_wavelengths": 0.115, "birefringence_at_589_nm": 0.177, "abbe_number": null, "onset_of_direct_absorption_at_1_per_μm_eV": 3.06, "onset_above_band_gap_eV": 1.25, "onset_of_direct_absorption_at_10_per_μm_eV": 3.22, "direct_absorption_at_589_nm_per_μm": 0.3, "efficiency_of_an_ideal_solar_cell_0.5_μm_thick_by_direct_absorption_percent": 9.7}, "structure": {"cell": {"a": 6.939, "b": 4.046, "c": 6.975, "beta": 108.62}, "sites": [["Li", "1a", 0, 0, 0], ["Ca", "1e", 0.5, 0.5, 0], ["Ca", "1g", 0.5, 0, 0.5], ["Sc", "1f", 0, 0.5, 0.5], ["Se", "2m", 0.2281, 0, 0.7398], ["Se", "2n", 0.2327, 0.5, 0.2539]], "relaxed_in": "r²SCAN", "starting_structure": "a calculated one from the Alexandria database"}, "ground_state": {"method": "r²SCAN", "program": "dft", "energy_above_hull_meV_per_atom": 58, "magnetic_order": "none"}, "notes_on_the_results": {"notes": ["Every transition is moved up by 0.55 eV, which makes the least direct gap 1.81 eV, as in HSE06. That is also its band gap.", "The transition across r²SCAN's least direct gap, at Γ, is weak: its Kane energy 2|p|²/m is 0.09 eV, as a mean over polarisations. That is summed over the 2 transitions within about 0.03 eV of the lowest. The first transition at that point whose mean Kane energy is 1 eV or more lies 1.28 eV higher.", "Direct absorption that is under 1 per μm, but can still matter in a thick piece, begins at the least direct gap of 1.81 eV.", "Some polarisation reaches 1 per μm at 2.28 eV, and at 3.10 eV all of them do, a spread of 0.83 eV. The first polarisation lies along b and the last at 40° from c, 90° apart. In between, the strongest absorption falls back to 1.3 per μm, at 2.86 eV.", "Up to 9 eV, the mean ε₂, smoothed by 0.1 eV, has peaks of 8.0 at 3.6 eV, 7.4 at 6.0 eV and 7.6 at 7.5 eV.", "Light of 589 nm lies above the direct gap, so the index there is the real part of a complex one, which we haven't tested and which can change fast with the wavelength. The mean index rises by 0.1772 from 656 to 486 nm, for an Abbe number of 9.4, which doesn't count, since the crystal absorbs at or near those wavelengths.", "Sunlight (AM1.5G) offers 19.3 mA/cm² above the band gap of 1.81 eV, of which a film 500 nm thick on a mirror, with no reflection at its front, absorbs 7.1. With only the radiative loss of a perfect absorber with that gap, a film's efficiency would be 9.7%.", "Spin–orbit coupling, which is left out, narrows the least direct gap by 0.14 eV, and may move the onsets by as much."]}, "run_times": {"this_property": ["HSE06 single point with band energies (8 atoms, 80 k-points, bands at 3 k-points): 10 s on 16 vCPUs (AMD EPYC).", "r²SCAN single point with independent-particle optics (8 atoms, 96 k-points, 24-point k-mesh for the optics, 99 bands, k·p interpolation between the k-points): 97 s on 4 vCPUs (Intel Xeon).", "r²SCAN single point with independent-particle optics (8 atoms, 96 k-points, 1 k-point for the optics, 28 empty bands): 27 s on 4 vCPUs (Intel Xeon).", "Together these used 11 vCPU-minutes."]}}